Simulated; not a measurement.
{"formula": "BiScIn2O6", "space_group": "R3", "property": "refractive index and optical absorption", "method": {"name": "r²SCAN by independent particles, moved to HSE06's gap, without excitons, local fields, phonons or spin–orbit coupling", "program": "dft", "known_error": "In our tests on 54 crystals with direct gaps over 1.2 eV, it missed the refractive index measured below the gap by 3% on average, while Abbe numbers were about a quarter too high, and absorption near the edge was often only half the measured."}, "notes": ["If p, d or f levels of Bi form a band edge, spin–orbit coupling mixes them, which can brighten a weak or forbidden transition, though not one that parity forbids.", "The onsets share the error of HSE06's gap. In our tests on 56 compounds of Tl, Pb or Bi, HSE06 without spin–orbit coupling missed the measured gap by 0.5 eV on average, and was usually too wide.", "Coordinates of k are in the reciprocal axes of the conventional cell.", "The remaining notes are on the crystal's structure and ground state.", "With spin–orbit coupling a gap in r²SCAN is usually too narrow, so it needn't be nearer the real one than the gap without."], "caution": "Some of these results are doubtful; see the notes after them.", "structure": {"cell": {"a": 5.605, "c": 14.685}, "sites": [["Bi", "3a", 0, 0, 0], ["Sc", "3a", 0, 0, 0.4883], ["In", "3a", 0, 0, 0.2759], ["In", "3a", 0, 0, 0.7814], ["O", "9b", 0.0265, 0.6689, 0.5479], ["O", "9b", 0.0344, 0.2954, 0.3859]], "relaxed_in": "r²SCAN", "starting_structure": "a calculated one from the Alexandria database"}, "values": {"refractive_index_at_long_wavelengths": 2.19, "electronic_permittivity": 4.8, "refractive_index_at_589_nm": 2.27, "refractive_index_at_589_nm_by_polarisation": {"across c": 2.29, "along c": 2.23}, "birefringence_at_long_wavelengths": 0.058, "birefringence_at_589_nm": 0.059, "abbe_number": 20, "onset_of_direct_absorption_at_1_per_μm_eV": 3.96, "onset_above_band_gap_eV": 0.15, "onset_of_direct_absorption_at_10_per_μm_eV": 4.1, "direct_absorption_at_589_nm_per_μm": 0, "efficiency_of_an_ideal_solar_cell_0.5_μm_thick_by_direct_absorption_percent": 0.0}, "ground_state": {"method": "r²SCAN", "program": "dft", "energy_above_hull_meV_per_atom": 78, "magnetic_order": "none"}, "notes_on_the_results": {"notes": ["Every transition is moved up by 0.68 eV, which makes the least direct gap 3.96 eV, as in HSE06. The band gap in HSE06 is 3.81 eV, and without phonons nothing is absorbed between the two.", "The transition across r²SCAN's least direct gap, at the zone-boundary point k = (0, 0, 1.5), is weak: its Kane energy 2|p|²/m is 0.84 eV, as a mean over polarisations (0.00 across c and 2.5 along c). The first transition at that point whose mean Kane energy is 1 eV or more lies 1.13 eV higher.", "The polarisations' onsets lie close together: their spread, from where one reaches 1 per μm to where all do, is 0.04 eV.", "Up to 11 eV, the mean ε₂, smoothed by 0.1 eV, has 5 peaks, of which the lowest in energy and the most prominent are 3.3 at 4.2 eV, 5.9 at 5.8 eV, 6.9 at 6.9 eV and 4.3 at 9.3 eV.", "Spin–orbit coupling, which is left out, narrows the least direct gap by 0.38 eV, and may move the onsets by as much.", "The remaining notes are on the crystal's structure and ground state.", "Without spin–orbit coupling, a wide gap in r²SCAN of an oxide of Bi is typically within about 10% of the measured edge of absorption."]}, "run_times": {"this_property": ["HSE06 single point with band energies (10 atoms, 50 k-points, bands at 5 k-points): 22 s on 16 vCPUs (AMD EPYC).", "r²SCAN single point with independent-particle optics (10 atoms, 5×5×5 k-mesh, 79 bands, k·p interpolation between the k-points): 32 s on 4 vCPUs (AMD EPYC).", "r²SCAN single point with independent-particle optics (10 atoms, 5×5×5 k-mesh, 1 k-point for the optics, 22 empty bands): 11 s on 4 vCPUs (AMD EPYC).", "Together these used 8.7 vCPU-minutes."]}}